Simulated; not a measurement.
{"formula": "GdCo2In", "space_group": "Pmma", "property": "magnetic moments under pressure", "method": {"name": "r²SCAN, from cells of slightly less and more volume with the shape and atoms relaxed, at 0 K", "program": "dft", "known_error": "In our tests of r²SCAN on three strongly magnetic metals, the net moment's fall with pressure was within 12% of the measured one in two of them, but three times too small in YFe₂, and in 29 crystals whose d ln m/d ln V was 1 or more, another meta-GGA found no magnetic order in half, and typically differed by a factor of two in the rest."}, "notes": ["The remaining notes are on the crystal's structure and ground state.", "r²SCAN puts the magnetic metals Cr, Fe and Co too low in energy beside many of their compounds, so one that has been made can seem unstable, most of all where that element is among its competing phases.", "r²SCAN can give a metal moments that are too large, or that the real one lacks, and can choose the wrong order."], "caution": "Some of these results are doubtful; see the notes after them.", "structure": {"cell": {"a": 5.023, "b": 4, "c": 7.334}, "sites": [["Gd", "2e", 0.25, 0, 0.2902], ["Co", "2b", 0, 0.5, 0], ["Co", "2e", 0.25, 0, 0.9185], ["In", "2f", 0.25, 0.5, 0.6503]], "relaxed_in": "r²SCAN", "starting_structure": "a calculated one from the Open Quantum Materials Database"}, "values": {"log_moment_slope_with_log_volume": 0.24, "hydrostatic_bulk_modulus_GPa": 91.6}, "ground_state": {"method": "r²SCAN", "program": "dft", "energy_above_hull_meV_per_atom": 38, "magnetic_order": "antiferromagnetic"}, "notes_on_the_results": {"notes": ["With 2% less and more volume (steps of 0.02 in ln V), and the shape and atoms relaxed, in the same magnetic order, the pressure changes by +1.91 and −1.75 GPa, which is a bulk modulus of 91.6 GPa. Each 1% of volume changes a by 0.36%, b by 0.21% and c by 0.43%.", "The integral of the spin density's size, which is 2.90 μB per atom, changes by −0.50% when squeezed and by +0.47% when stretched, so d ln m/d ln V is 0.24.", "Its elastic constants didn't settle whether the structure is mechanically stable, and these results are for it with its symmetry kept."]}, "run_times": {"this_property": ["r²SCAN relaxation in a fixed cell, 6 runs (16 atoms, 324 k-points, spin-polarised): from 42 s (2 steps) to 66 s (4 steps) on 16 vCPUs (AMD EPYC), summing to 5.3 min."]}}